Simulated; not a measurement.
{"formula": "Sr2LaPaAs4", "space_group": "P2/m", "property": "refractive index and optical absorption", "method": {"name": "r²SCAN+rVV10 by independent particles, moved to HSE06's gap, without excitons, local fields, phonons or spin–orbit coupling", "program": "dft", "known_error": "In our tests on 54 crystals with direct gaps over 1.2 eV, it missed the refractive index measured below the gap by 3% on average, while Abbe numbers were about a quarter too high, and absorption near the edge was often only half the measured."}, "notes": ["The onsets share the error of HSE06's gap. In our three tests on gaps that end in an empty f level, HSE06 without spin–orbit coupling lay 0 to 1.1 eV above the measured optical gap.", "The remaining notes are on the crystal's structure and ground state.", "Few compounds of Pa have been made, so a missing competing phase is likelier than usual."], "caution": "Some of these results are doubtful; see the notes after them.", "values": {"refractive_index_at_long_wavelengths": 3.49, "electronic_permittivity": 12.2, "refractive_index_at_589_nm": 3.47, "refractive_index_at_589_nm_by_polarisation": {"at 39° from a": 3.25, "at 19° from c": 3.36, "along b": 3.77}, "birefringence_at_long_wavelengths": 0.302, "birefringence_at_589_nm": 0.521, "abbe_number": null, "onset_of_direct_absorption_at_1_per_μm_eV": 0.9, "onset_above_band_gap_eV": 0.23, "onset_of_direct_absorption_at_10_per_μm_eV": 1.42, "direct_absorption_at_589_nm_per_μm": 38, "efficiency_of_an_ideal_solar_cell_0.5_μm_thick_by_direct_absorption_percent": 18.4}, "structure": {"cell": {"a": 7.496, "b": 4.331, "c": 7.526, "beta": 109.23}, "sites": [["Sr", "1a", 0, 0, 0], ["Sr", "1e", 0.5, 0.5, 0], ["La", "1f", 0, 0.5, 0.5], ["Pa", "1g", 0.5, 0, 0.5], ["As", "2m", 0.2614, 0, 0.7252], ["As", "2n", 0.2749, 0.5, 0.2801]], "relaxed_in": "r²SCAN+rVV10", "starting_structure": "a calculated one from the Alexandria database"}, "ground_state": {"method": "r²SCAN+rVV10", "program": "dft", "energy_above_hull_meV_per_atom": 17, "magnetic_order": "none"}, "notes_on_the_results": {"notes": ["Every transition is moved up by 0.10 eV, which makes the least direct gap 0.76 eV, as in HSE06. The band gap in HSE06 is 0.67 eV, and without phonons nothing is absorbed between the two.", "The transition across r²SCAN+rVV10's least direct gap, at Γ, is weak: its Kane energy 2|p|²/m is 0.31 eV, as a mean over polarisations. The first transition at that point whose mean Kane energy is 1 eV or more lies 1.69 eV higher.", "Some polarisation reaches 1 per μm at 0.83 eV, and at 1.32 eV all of them do, a spread of 0.49 eV. The first polarisation lies along b and the last at 3° from c, 90° apart.", "Up to 8 eV, the mean ε₂, smoothed by 0.1 eV, has peaks of 12 at 1.7 eV and 9.8 at 5.8 eV.", "Light of 589 nm lies above the direct gap, so the index there is the real part of a complex one, which we haven't tested and which can change fast with the wavelength. The mean index doesn't rise from 656 nm to 486, where it is 3.73 and 2.93, so it has no Abbe number.", "Sunlight (AM1.5G) offers 61.1 mA/cm² above the band gap of 0.67 eV, of which a film 500 nm thick on a mirror, with no reflection at its front, absorbs 51.2 by direct transitions. With only the radiative loss of a perfect absorber with that gap, a film's efficiency would be 18.4%.", "If p, d or f levels of Pa form a band edge, spin–orbit coupling mixes them, which can brighten a weak or forbidden transition, though not one that parity forbids, and can shrink the spread between polarisations. r²SCAN+rVV10 misplaces the f levels of La and Pa, so the transitions from or to them are unreliable.", "Spin–orbit coupling, which is left out, narrows the least direct gap by 0.09 eV, and may move the onsets by as much.", "The remaining notes are on the crystal's structure and ground state.", "At its size, the gap in r²SCAN+rVV10 is typically 20 to 40% too narrow, by our tests, and can be under half the real one."]}, "run_times": {"this_property": ["HSE06 single point with band energies (8 atoms, 72 k-points, bands at 5 k-points): 2.5 min on 16 vCPUs (Intel Xeon).", "r²SCAN+rVV10 single point with independent-particle optics (8 atoms, 128 k-points, 128 bands, k·p interpolation between the k-points): 2.3 min on 4 vCPUs (Intel Xeon).", "r²SCAN+rVV10 single point with independent-particle optics (8 atoms, 128 k-points, 1 k-point for the optics, 48 empty bands): 71 s on 4 vCPUs (Intel Xeon).", "Together these used 54 vCPU-minutes."]}}